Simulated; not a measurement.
{"formula": "V2Pd8Ag", "space_group": "C2/m", "property": "magnetic ground state among collinear orders", "method": {"name": "r²SCAN", "program": "dft", "known_error": "On metals of V to Ni other than oxides and halides in our tests, it told rightly whether a magnet has a net moment or is an antiferromagnet in 82 of 96, made strong magnets' net moments 14% too large on average, and gave moments to 13 of 22 that have no magnetic order. Its competing phases and elements may have used any of our builds. Put on one zero, their energies agreed within 0.13 meV per atom in nine of ten, but about one magnetic run in fifty ended in another state."}, "notes": ["The moments are spins alone, and a site's is that within a sphere whose radius is about 0.4 of its atom's shortest bond.", "A label such as Pd2 counts that element's sites, in the structure's order.", "The polarisation is averaged over about 0.1 eV.", "Moments that are too large can reverse the polarisation's sign, as they do in iron.", "In our tests r²SCAN made most magnetic metals' net moments too large, a few by over half. A weak moment can be several times too large, and even a large one may not be real."], "caution": "Some of these results are doubtful; see the notes after them.", "structure": {"cell": {"a": 13.966, "b": 3.933, "c": 6.213, "beta": 106.11}, "sites": [["V", "4i", 0.2747, 0, 0.3524], ["Pd", "4i", 0.0999, 0, 0.464], ["Pd", "4i", 0.183, 0, 0.9155], ["Pd", "4i", 0.3547, 0, 0.7969], ["Pd", "4i", 0.4523, 0, 0.2769], ["Ag", "2a", 0, 0, 0]], "relaxed_in": "r²SCAN", "starting_structure": "a calculated one from the Alexandria database"}, "values": {"magnetic_order": "ferromagnetic", "kind_of_order_is_decided_in_this_method": false, "net_moment_μB_per_formula_unit": 3.64, "magnetisation_T": 0.26, "site_moments_μB": {"V": 1.57, "Pd2": -0.05}, "spin_polarisation_at_fermi_level_percent": 42, "list_of_orders": [{"order": "parallel spins", "energy_meV_per_magnetic_atom": 0}, {"order": "spins opposed in none of the V–V pairs at 2.90 Å, all at 4.67 Å and none at 6.05 Å", "energy_meV_per_magnetic_atom": 4.0}, {"order": "spins opposed in 1/4 of the V–V pairs at 2.90 Å, 3/4 at 4.67 Å and none at 6.05 Å", "energy_meV_per_magnetic_atom": 4.5}, {"order": "spins opposed in none of the V–V pairs at 2.90 Å, all at 4.67 Å and all at 6.05 Å", "energy_meV_per_magnetic_atom": 5.3}, {"order": "spins opposed in all of the V–V pairs at 2.90 Å, all at 4.67 Å and all at 6.05 Å", "energy_meV_per_magnetic_atom": 30}]}, "ground_state": {"method": "r²SCAN", "program": "dft", "energy_above_hull_meV_per_atom": 28}, "notes_on_the_results": {"notes": ["By their coarse meshes of k-points, the list's energies can be several meV off.", "The magnetic order is undecided, since the lowest states are too close to rank with confidence. One of them has opposed spins and no net moment, and the values are for another.", "This is the lowest state found from 14 collinear starts. The list's distances and energies, per V, are from rougher runs with fewer k-points, on the structure relaxed from parallel spins. With the two compared states relaxed and with the full k-points, the best other state lies 1.2 meV per V higher. The list leaves out further states, from +7.7 up."]}}